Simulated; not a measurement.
{"formula": "MoZn3", "space_group": "Cmmm", "property": "relaxed structure and formation energy", "method": {"name": "r²SCAN", "program": "dft", "known_error": "On alloys and other crystals with few anions or none in our tests, it missed measured formation enthalpies by 0.05 eV per atom and volumes by 1.5% on average. Its competing phases and elements may have used any of our builds. Put on one zero, their energies agreed within 0.13 meV per atom in nine of ten, but about one magnetic run in fifty ended in another state."}, "notes": ["A learned potential took the relaxation's first steps, and DFT finished it. No distortion of lower symmetry was looked for, except any that an order of spins or orbitals brings, so the crystal may be unstable against one.", "The hull is built from a list of measured and predicted phases of these elements, in the same method. Most of those were relaxed by a learned potential and then loosely by DFT, which in a few left the potential's cell as it was.", "In our tests the cohesive energies of 22 transition metals missed by 0.4 eV per atom on average, and a compound carries its elements' errors in proportion.", "The states at the Fermi level are averaged over about 0.1 eV.", "A label such as Zn1 counts that element's sites, in the structure's order.", "The formation energy is relative to bcc Mo and hcp Zn."], "caution": "Some of these results are doubtful; see the notes after them.", "structure": {"cell": {"a": 5.34, "b": 8.04, "c": 2.688}, "sites": [["Mo", "2a", 0, 0, 0], ["Zn", "2b", 0.5, 0, 0], ["Zn", "4f", 0.25, 0.25, 0.5]], "relaxed_in": "r²SCAN", "before_relaxation": {"source": "a calculated one from the Alexandria database", "space_group": "Cmmm", "cell": {"a": 5.43, "b": 8.023, "c": 2.735}, "sites": [["Mo", "2a", 0, 0, 0], ["Zn", "2b", 0.5, 0, 0], ["Zn", "4f", 0.25, 0.25, 0.5]]}}, "values": {"formation_energy_eV_per_atom": 0.033, "energy_above_hull_meV_per_atom": 110, "cohesive_energy_eV_per_atom": 2.48, "band_gap_eV": 0.0, "states_at_fermi_level_per_eV_per_atom": 0.16, "unenhanced_sommerfeld_coefficient_mJ_per_K2_per_mol_of_atoms": 0.39, "density_g_per_cm3": 8.41, "volume_Å3_per_atom": 14.43, "magnetic_order": "none", "dimensions_of_bonding": 3, "is_polar": false, "nearest_neighbours_Å": {"Mo–Zn": 2.67, "Zn–Zn": 2.67}, "neighbours": {"Mo": "10 Zn (2 at 2.67 and 8 at 2.76 Å) and 2 Mo at 2.69 Å [cuboctahedron]", "Zn1": "2 Mo at 2.67 Å and 10 Zn (2 at 2.69 and 8 at 2.76 Å) [cuboctahedron]", "Zn2": "8 Zn (2 at 2.67, 2 at 2.69 and 4 at 2.76 Å) and 4 Mo at 2.76 Å [cuboctahedron]"}, "lowest_mixture_of_other_formulas": [{"formula": "MoZn6", "space_group": "Fm-3m", "share_of_atoms": 0.875, "formation_energy_eV_per_atom": -0.04, "structure_is_from": "the Materials Project"}, {"formula": "Mo", "share_of_atoms": 0.125}], "energy_above_that_mixture_meV_per_atom": 68}, "notes_on_the_results": {"notes": ["The crystal lies 110 meV per atom above another structure of this formula, one from OQMD in space group Pm-3m. That structure has a formation energy of −0.078 eV per atom and 14.0 Å³ per atom, and is listed with 4 atoms in its primitive cell. On its own mesh of k-points, that structure's gap is zero in r²SCAN.", "No lower state came from starting with parallel or opposed spins.", "Its electrons could fill whole bands, but these overlap the next by at least 1.30 eV."]}, "run_times": {"relaxation_and_ground_state": ["The learned potential PET-MAD, first guess at the structure, which DFT may not use (4 atoms): 19 s on 4 vCPUs (Intel Xeon).", "r²SCAN single point, 11 runs: from 6 s (4 atoms, 540 k-points, light settings) to 28 s (8 atoms, 320 k-points, spin-polarised, light settings) on 4 vCPUs (Intel Xeon), summing to 2.5 min.", "r²SCAN relaxation (4 atoms, 600 k-points, 6 steps): 19 s on 4 vCPUs (Intel Xeon).", "r²SCAN relaxation (4 atoms, 3,672 k-points, 5 steps): 7 s on 16 vCPUs (AMD EPYC).", "r²SCAN single point with band energies (4 atoms, 768 k-points, bands at 553 k-points): 17 s on 4 vCPUs (Intel Xeon).", "Together these used 16 vCPU-minutes."]}}